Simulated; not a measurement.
{"formula": "Ti5Sn2Sb", "space_group": "Pbam", "property": "magnetic ordering temperature, exchange couplings and magnons", "method": {"name": "r²SCAN linear response, with a classical Monte Carlo", "program": "The DFT code and UppASD 6.0.2"}, "notes": ["The spins are turned slightly, with all the electrons free to relax, and the energy is mapped on E = −Σ J e·e over pairs of unit vectors, so a positive J favours parallel spins.", "The response is on a k-mesh of 495 points, with 172 empty bands and a smearing of 0.1 eV.", "The model leaves out anisotropy, which can hold a collinear order against a small gain.", "The Curie–Weiss temperature is much rougher than an ordering temperature, and can have the wrong sign where couplings compete.", "A coupling's neighbours are the number of such pairs that an atom of its first site has, on average.", "An element's sites are numbered as they come in the structure.", "The values leave out spin–orbit coupling.", "The remaining notes are on the crystal's structure and ground state.", "r²SCAN can give a metal moments that are too large, or that the real one lacks, and can choose the wrong order."], "caution": "Some of these results are doubtful; see the notes after them.", "structure": {"cell": {"a": 5.772, "b": 11.014, "c": 4.71}, "sites": [["Ti", "2a", 0, 0, 0], ["Ti", "4g", 0.1688, 0.2357, 0], ["Ti", "4h", 0.1383, 0.6002, 0.5], ["Sn", "4h", 0.1168, 0.8527, 0.5], ["Sb", "2c", 0, 0.5, 0]], "relaxed_in": "r²SCAN", "starting_structure": "a calculated one from the Alexandria database"}, "values": {"curie_temperature_K": null, "mean_field_temperature_K": null, "curie_weiss_temperature_K": 58, "model_keeps_the_order": false, "magnon_bandwidth_meV": null, "mean_spins_with_what_they_induce_μB": {"Ti1": 0.91, "Ti2": 0.4, "Ti3": 0.53}, "chief_couplings": [{"pair": "Ti3–Ti3", "distance_Å": 2.72, "neighbours": 1, "spins": "parallel", "J_meV": 18.0}, {"pair": "Ti1–Ti2", "distance_Å": 2.77, "neighbours": 2, "spins": "opposed", "J_meV": 2.9}, {"pair": "Ti1–Ti2", "distance_Å": 5.46, "neighbours": 2, "spins": "opposed", "J_meV": 3.5}, {"pair": "Ti1–Ti2", "distance_Å": 5.46, "neighbours": 4, "spins": "opposed", "J_meV": -0.7}, {"pair": "Ti2–Ti2", "distance_Å": 2.9, "neighbours": 2, "spins": "parallel", "J_meV": 0.38}, {"pair": "Ti2–Ti3", "distance_Å": 3.0, "neighbours": 2, "spins": "opposed", "J_meV": -4.0}, {"pair": "Ti2–Ti3", "distance_Å": 3.46, "neighbours": 2, "spins": "opposed", "J_meV": -2.8}, {"pair": "Ti1–Ti3", "distance_Å": 3.33, "neighbours": 4, "spins": "parallel", "J_meV": 0.34}, {"pair": "Ti1–Ti3", "distance_Å": 4.51, "neighbours": 4, "spins": "parallel", "J_meV": 4.5}, {"pair": "Ti1–Ti1", "distance_Å": 4.71, "neighbours": 2, "spins": "parallel", "J_meV": 4.9}]}, "ground_state": {"method": "r²SCAN", "program": "dft", "energy_above_hull_meV_per_atom": 90, "magnetic_order": "ferromagnetic", "kind_of_order_is_decided_in_this_method": false}, "notes_on_the_results": {"notes": ["In this calculation it is a metal.", "All of one atom's couplings add up to: Ti1 +38.0, Ti2 +19.2, Ti3 +34.7 meV. In such a sum each counts as positive where it favours this order. The model fades them out between 7 and 14 Å, and each sum is of the faded ones, though the chief couplings are given whole. Couplings that aren't listed change these sums markedly. In the model, parallel spins lie 11 meV per spin above this order, with the structure held.", "Cooled in UppASD, the model ends in a spiral or canted state, 0.15 meV per spin below this order. That gain is 1.0% of the cooled state's energy. In that state the Ti2–Ti3 pairs at 5.35 Å that are opposed in this order have a mean cosine of +0.11, and the Ti1–Ti2 pairs at 5.46 Å that are opposed in this order have a mean cosine of −0.75.", "In a classical Monte Carlo (UppASD) the cooled state orders at 71 K, against 123 K in mean field. Since that state isn't the collinear order that was calculated, neither of its temperatures is given as a value. Couplings from small turns may not hold so far from the calculated order, so they suggest only that turning some spins would lower it. Moments this small change their size as they turn, which the model leaves out, so the temperatures may be wrong by a factor of two or more. In a ferrimagnet the Curie–Weiss temperature describes only the susceptibility far above the transition, and says little about the transition itself.", "The remaining notes are on the crystal's structure and ground state.", "The magnetic order is undecided, since the lowest states are too close to rank with confidence."]}, "run_times": {"this_property": ["r²SCAN single point (16 atoms, 48 k-points, spin-polarised, light settings): 36 s on 4 vCPUs (Intel Xeon).", "r²SCAN single point with exchange couplings (16 atoms, 495 k-points, spin-polarised): 2.4 h on 16 vCPUs (AMD EPYC).", "UppASD, classical Heisenberg Monte Carlo temperature scan with the model's ground state (10 spins and 1,896 couplings per cell, supercells of some thousands of spins): 63 s on 16 vCPUs (Intel Xeon).", "Together these used 39 vCPU-hours."]}}